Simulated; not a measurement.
{"formula": "C13H17NO4S", "space_group": "P2_1", "property": "orbital make-up of the electronic states", "method": {"name": "r²SCAN+rVV10, with Löwdin's projections of the states", "program": "our DFT code", "known_error": "In our tests on 61 crystals, our DFT code and VASP agreed within 0.05 eV on a centre and 1 point on a share nine times in ten, but another choice of orbitals often changes a share by 10 to 60% of itself, and typically moves a centre by 0.1 eV, or by 0.3 for an early metal's d and 0.7 for a metal's p."}, "notes": ["Our DFT code projects the states on free atoms' orbitals, made orthogonal by Löwdin's method, and our own script averages over energy, so counts and shares are approximate.", "A shell's centre is the mean energy of the middle 80% of its filled states, over all its element's atoms, and its marks are the means around their 10% and 90% points. Its count includes its share of the bonds, so a formally empty shell has one too.", "Energies are from the valence-band top, and states are counted down to −12 eV. A shell may have gaps between its marks, so its centre is a mean and needn't be a level. Weight in a distant band can pull a mark far out, and the centre too.", "The shares of the highest filled and the lowest empty state are means over any states that are degenerate with them. Those within 0.3 eV can differ, since a flatter band nearby can outweigh that state.", "The rest of the states lies in shells that aren't named, such as most elements' outer s, or in no orbital, as between the atoms.", "The remaining notes are on the crystal's structure and ground state.", "In a crystal of molecules, the gap in r²SCAN+rVV10 was typically 35 to 45% narrower than by G₀W₀ in our tests."], "caution": "Some of these results are doubtful; see the notes after them.", "values": {"filled_shells": {"C 2p": {"electrons_per_atom": 2.8, "centre_eV": -4.66, "lower_mark_eV": -8.9, "upper_mark_eV": -1.0}, "H 1s": {"electrons_per_atom": 0.7, "centre_eV": -5.29, "lower_mark_eV": -9.3, "upper_mark_eV": -2.5}, "O 2p": {"electrons_per_atom": 4.5, "centre_eV": -4.18, "lower_mark_eV": -7.8, "upper_mark_eV": -2.0}, "N 2p": {"electrons_per_atom": 3.9, "centre_eV": -5.24, "lower_mark_eV": -10.1, "upper_mark_eV": -0.6}, "S 3p": {"electrons_per_atom": 1.3, "centre_eV": -7.39, "lower_mark_eV": -10.1, "upper_mark_eV": -3.9}}, "shares_within_0.3_eV_of_the_valence_band_top_percent": {"C 2p": 72, "O 2p": 21, "H 1s": 3, "N 2p": 2, "the rest": 2}, "shares_within_0.3_eV_of_the_conduction_band_bottom_percent": {"C 2p": 88, "H 1s": 2, "O 2p": 1, "the rest": 8}, "shares_of_the_highest_filled_state_percent": {"C 2p": 71, "O 2p": 21, "H 1s": 3, "N 2p": 3, "the rest": 2}, "shares_of_the_lowest_empty_state_percent": {"C 2p": 88, "H 1s": 2, "O 2p": 1, "N 2p": 1, "the rest": 9}}, "structure": {"cell": {"a": 8.61, "b": 8.773, "c": 9.468, "beta": 115.36}, "sites": [["C", "2a", 0.0218, 0.0038, 0.1223], ["C", "2a", 0.0962, 0.9606, 0.0235], ["C", "2a", 0.1249, 0.057, 0.2726], ["C", "2a", 0.1324, 0.6403, 0.3889], ["C", "2a", 0.1498, 0.4766, 0.4435], ["C", "2a", 0.2551, 0.4135, 0.0578], ["C", "2a", 0.2739, 0.9669, 0.0783], ["C", "2a", 0.3021, 0.0591, 0.326], ["C", "2a", 0.3281, 0.4251, 0.5544], ["C", "2a", 0.3528, 0.3432, 0.7024], ["C", "2a", 0.3794, 0.0123, 0.2303], ["C", "2a", 0.4296, 0.5, 0.7112], ["C", "2a", 0.4623, 0.2032, 0.7585], ["H", "2a", 0.0194, 0.9186, 0.9067], ["H", "2a", 0.0105, 0.6588, 0.2872], ["H", "2a", 0.0657, 0.0919, 0.3482], ["H", "2a", 0.0592, 0.4592, 0.4946], ["H", "2a", 0.1039, 0.4021, 0.3411], ["H", "2a", 0.2056, 0.2983, 0.0548], ["H", "2a", 0.2386, 0.3435, 0.7243], ["H", "2a", 0.2376, 0.6795, 0.3625], ["H", "2a", 0.2632, 0.4732, 0.1619], ["H", "2a", 0.2688, 0.5886, 0.8108], ["H", "2a", 0.33, 0.9314, 0.0008], ["H", "2a", 0.3818, 0.0949, 0.4448], ["H", "2a", 0.3828, 0.4082, 0.0608], ["H", "2a", 0.388, 0.1016, 0.7037], ["H", "2a", 0.4078, 0.3853, 0.4989], ["H", "2a", 0.4272, 0.7089, 0.2691], ["H", "2a", 0.5108, 0.1893, 0.8851], ["O", "2a", 0.121, 0.7425, 0.5061], ["O", "2a", 0.1507, 0.4954, 0.9186], ["O", "2a", 0.2334, 0.8808, 0.7438], ["O", "2a", 0.4248, 0.8163, 0.6159], ["N", "2a", 0.3488, 0.6208, 0.7618], ["S", "2a", 0.2911, 0.776, 0.6607]], "relaxed_in": "r²SCAN+rVV10", "starting_structure": "a measured one from the Crystallography Open Database"}, "ground_state": {"method": "r²SCAN+rVV10", "program": "our DFT code", "energy_above_hull_meV_per_atom": 227, "magnetic_order": "none"}, "notes_on_the_results": {"notes": ["What a shell has below the lowest energy that is counted, as in the 2s bands of N, O and F, is left out, so its count can be short. That limit may run through a band here, so the marks and centres of N 2p and S 3p may depend on it.", "The remaining notes are on the crystal's structure and ground state.", "Its volume ends 5% smaller than in the measured structure from which it began. The calculation leaves out thermal and zero-point expansion."]}, "run_times": {"this_property": ["Our DFT code, r²SCAN+rVV10 single point with density of states (72 atoms, 36 k-points, 7×7×7 k-mesh for the density of states): 3.5 min on 16 vCPUs (AMD EPYC)."]}}